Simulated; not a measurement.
{"formula": "GeO2", "space_group": "P4_2/mnm", "property": "point defect", "of": {"defect": "Ga on Ge's site"}, "method": {"name": "r²SCAN supercell at one k-point, searched from several starting structures in PBEsol, corrected for its size, and set against HSE06's band edges, with the energies of the states that are stable or nearly so from a larger supercell of 234 atoms", "program": "VASP 6.6.1, with our DFT code for the band edges and the permittivity, and pydefect 0.10.1 for the correction", "known_error": "Twenty-four acceptors' levels were 0.26 eV from measured ones on average, and mostly too deep, and localised holes were up to 0.8 eV too deep; formation energies were 0.5 eV off for Schottky and Frenkel pairs, nearly all in halides, and a like calculation of neutral oxygen vacancies was 0.8 eV off; those tests had no larger supercell, with which 21 acceptors' error fell from 0.22 to 0.16 eV."}, "notes": ["Charges from +1 to −1 were calculated, in a supercell of 96 atoms whose images lie 10.5 Å apart. There, at one mean-value k-point, away from Γ, VASP relaxed ten defect structures with PBEsol, and then, with r²SCAN, the best at each charge that the defect held. A relaxation stops, often at its first step in the second functional, once it is predicted to gain under 4 meV more in the first or 8 meV in the second, and that gain is counted. One that runs out of steps may have up to 50 meV left. The size correction (after Kumagai and Oba) uses a static permittivity of 10.4 to 14.1 by axis.", "The remaining notes are on the crystal's structure and ground state.", "The gap in r²SCAN is typically 20 to 30% too narrow, by our tests."], "caution": "Some of these results are doubtful; see the notes after them.", "values": {"host_band_gap_eV": 3.73, "stable_charges": [0, -1], "further_charges_may_be_stable": true, "transition_levels": [{"charges": "0/-1", "above_valence_band_eV": 0.66, "below_conduction_band_eV": 3.07, "kind": "hole localised at the defect"}], "formation_energy_with_fermi_level_at_valence_band_top_eV": {"0": 1.9, "-1": 2.56}, "formation_energy_with_fermi_level_in_mid_gap_eV": 0.69, "growth_for_these_energies": {"favours_the_defect": "most", "chemical_potentials_from_elements_at_0_K_eV": {"Ga": -3.57, "Ge": -3.25}, "in_equilibrium_with": ["O₂ gas at 1000 K and 1 bar", "solid Ga₂O₃ from the Materials Project"]}, "unpaired_electrons": {"0": 1, "-1": 0}, "capture_of_a_carrier": {"charge_before": 0, "captures": "electron", "zero_phonon_line_eV": 3.08, "relaxation_energy_eV": 1.02, "mean_phonon_energy_meV": 64, "huang_rhys_factor": 16.0, "classical_barrier_to_nonradiative_capture_eV": 1.03, "emission_peak_if_radiative_eV": 2.05, "emission_width_at_300_K_eV": 0.65}}, "structure": {"cell": {"a": 4.411, "c": 2.87}, "sites": [["Ge", "2a", 0, 0, 0], ["O", "4f", 0.306, 0.306, 0]], "relaxed_in": "r²SCAN", "starting_structure": "a measured one from the Crystallography Open Database"}, "ground_state": {"method": "r²SCAN", "program": "our DFT code", "energy_above_hull_meV_per_atom": 0, "magnetic_order": "none"}, "notes_on_the_results": {"notes": ["Aligned by the mean electrostatic potential, HSE06's valence-band top lies 0.93 eV below r²SCAN's, and its conduction-band bottom 0.32 eV above r²SCAN's, whose gap is 2.48 eV with the supercell's settings. Unless it is said below, a deep level stays put while those edges move, so its depth changes by that edge's shift.", "With r²SCAN, VASP also relaxed the states that are stable or nearly so in a larger supercell, of 234 atoms whose images lie 13.5 Å apart, and corrected them likewise. That changed their energies by 0.00 eV at 0 with the hole trapped and −0.01 eV at −1. The results include those changes, while the structures, the relaxation that follows a capture and any other state's energy are the first cell's. Counting from the valence-band top, the first cell alone gave (0/−1) at 0.67 eV.", "At the level (0/−1) the hole is localised on a single O (one with 1 Ga and 2 Ge neighbours). Its energy is taken from the orbital that it empties, in the distorted cell with that orbital filled, since r²SCAN would spread it out, and moves with the valence-band top from r²SCAN to HSE06. It isn't known whether the defect can turn positive, since no starting structure put a second hole into the first one's distortion.", "At a charge of −1, it has 6 O at 1.94 Å, where Ge had 6 O at 1.88 to 1.91 Å. At a charge of 0 the defect has the localised hole. 73% of its orbital is on one O. The O's 2 bonds to Ge, of 1.85 Å, lengthen by 0.10 Å, and its bond to Ga, of 1.93 Å, lengthens by 0.10 Å.", "At a charge of 0 the defect can capture an electron from the conduction-band bottom, which frees 3.08 eV. The atoms then move, by 1.7 amu^½ Å in mass-weighted distance, and give 1.02 eV to phonons, so the emission peaks at 2.05 eV. Of that relaxation, 0.33 eV is the correction for the cell's size, mostly for the ions' polarisation beyond it. The motion and its forces are only those within the cell. By the forces that set off that motion, the phonons' mean energy is 64 meV, and so the Huang–Rhys factor is 16. That makes the band 0.60 eV wide at half its height in the cold, and 0.65 eV at 300 K. The two states' parabolas cross 1.0 eV up, which is the classical barrier to capture without light. Any error in HSE06's gap passes into these energies. Stiff modes rule the phonons' mean energy, so the Huang–Rhys factor is a lower bound. In our tests in GaN, this method's emission peaks were 0.15 to 0.9 eV too low.", "With the Fermi level at the valence-band top, the formation energy is 3.07 eV at a charge of +1. By these runs that charge is never stable, and in a larger cell the defect may not keep it.", "O₂ is taken as no richer than at 1000 K and 1 bar, and all else is at 0 K. With the Fermi level less than 1.17 eV below the conduction-band bottom its energy is below zero, so it would form until it had pushed the Fermi level back.", "Only the nearest neighbours are listed, so longer bonds may be left out. HSE06 often makes so wide a gap too narrow, by a few tenths of an eV or, in the widest, by over 2 eV, so levels may lie further from one edge or both than is given, and one just inside the true gap may be missed. The edges' error also passes into the formation energies of charged states, and of those with a shallow or localised carrier."]}, "run_times": {"this_property": ["Our DFT code, r²SCAN single point (6 atoms, 160 k-points): 4 s on 4 vCPUs (AMD EPYC).", "Our DFT code, HSE06 single point (6 atoms, 200 k-points): 10 s on 16 vCPUs (AMD EPYC).", "Our DFT code, r²SCAN single point with band energies (6 atoms, 490 k-points, bands at 4 k-points): 6 s on 4 vCPUs (AMD EPYC).", "Our DFT code, r²SCAN DFPT Γ-point phonons, permittivity and Born charges with their ground state (6 atoms, 250 k-points, 250-point k-mesh for the density and further k-points of its own for the field's response): 24 s on 4 vCPUs (AMD EPYC).", "pydefect, finite-size charge corrections, 15 runs: 2 to 4 s each on 4 vCPUs (AMD EPYC), summing to 41 s.", "Its runs, timed or not, include those on the perfect crystal, and any on an element, but not those behind its hull of competing phases."]}}